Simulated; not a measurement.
{"formula": "Ba3MgRuIrO9", "space_group": "P-3m1", "property": "Bader charges", "method": {"name": "r²SCAN, with Bader's analysis of the density", "program": "our DFT code", "known_error": "In our tests on over 100 crystals, our DFT code's and VASP's mean charges of an element differed by 0.01 e in the median, and by about 0.3 e at most, in perchlorates, where our DFT code's match a calculation with all the electrons."}, "notes": ["Sites are numbered by element in the order of the structure's list, and are given only where an element's atoms differ by 0.05 e or more.", "A Bader charge is not an oxidation state: in a salt it's usually smaller, and in an alloy it also counts how the atoms share the space.", "Our own script averages the atoms' charges, and gives any maximum of the density on a bond between two like atoms of a non-metal or metalloid to those atoms.", "The values leave out spin–orbit coupling.", "The remaining notes are on the crystal's structure and ground state.", "With spin–orbit coupling a gap in r²SCAN is usually too narrow, so it needn't be nearer the real one than the gap without.", "The magnetic orders were compared without spin–orbit coupling, which is strong on Ru and Ir, and can change which is lowest.", "r²SCAN can choose the wrong magnetic order, or give one to a crystal that really has none."], "caution": "The crystal's structure or ground state is in some doubt; see the notes after the results.", "values": {"mean_charges_e": {"Ba": 1.61, "Mg": 1.77, "Ru": 2.01, "Ir": 1.93, "O": -1.17}, "charges_of_unlike_sites_e": {"O1": -1.2, "O2": -1.19, "O3": -1.13}, "mean_basin_volumes_Å3": {"Ba": 21.9, "Mg": 4.6, "Ru": 9.7, "Ir": 11.0, "O": 12.7}}, "structure": {"cell": {"a": 5.773, "c": 14.212}, "sites": [["Ba", "2c", 0, 0, 0.2488], ["Ba", "2d", "1/3", "2/3", 0.0883], ["Ba", "2d", "1/3", "2/3", 0.41], ["Mg", "1a", 0, 0, 0], ["Mg", "1b", 0, 0, 0.5], ["Ru", "2d", "1/3", "2/3", 0.6531], ["Ir", "2d", "1/3", "2/3", 0.8448], ["O", "6i", 0.1717, 0.8283, 0.583], ["O", "6i", 0.1709, 0.8291, 0.9181], ["O", "6i", 0.484, 0.516, 0.7498]], "relaxed_in": "r²SCAN", "starting_structure": "a calculated one from the Materials Project"}, "ground_state": {"method": "r²SCAN", "program": "our DFT code", "energy_above_hull_meV_per_atom": 3, "magnetic_order": "antiferromagnetic"}, "notes_on_the_results": {"notes": ["The remaining notes are on the crystal's structure and ground state.", "In its magnetic order, a distortion strains the crystal by up to 0.4% and shifts atoms by up to 0.02 Å, which is averaged out in the structure that is given.", "Without a U, the gap in r²SCAN of a compound with moments on an open d shell can be several times too narrow."]}, "run_times": {"this_property": ["Our DFT code, r²SCAN single point with Bader charges (60 atoms, 64 k-points, spin-polarised): 3.1 min on 16 vCPUs (AMD EPYC)."]}}